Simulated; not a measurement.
{"material": "amorphous SiO₂/largely crystalline HfO₂ with an oxide layer of 75% Sn and 25% Ge", "family": "dipole layers between amorphous silica and largely crystalline hafnia", "design": {"dopant": "Sn", "codopant": "Ge", "share": 25}, "added_cations_1e14_per_cm2": {"Ge": 1.81, "Sn": 5.44}, "method": "Learned potentials made this structure. NEP89 quenched the two films, and PET-MAD relaxed them, and then, with every mass set to 25 u, melted the middle of the stack at 5000 K, held it at 3200 K for 4.5 ps, cooled it to 1400 K in 9 ps and then to 100 K, and relaxed it. r²SCAN at 500 eV (PAW, Γ point, dipole correction) then relaxed it for up to 12 steps, towards 0.12 eV/Å. Atoms tagged 0 stayed where the potentials put them, and those tagged 2 moved as one body. The undoped stacks' and crystalline oxides' values were calculated beforehand in the DFT code, with the same PAW files. A threshold shift is the vacuum step of a blank, which is the same stack with a layer of HfO₂, less this stack's.", "check_against_measurements": "This method missed its check: for six elements, differences between mean shifts were 0.32 V off, where 0.25 was allowed and predicting no change gives 0.44. That supports a large change's direction, and not its size. The other quantities are unchecked. No measured shift was compared for Ge. No measured shift was compared for Sn.", "limits": "There is no silicon channel, gate metal or fixed charge, and the layer was put at the interface by hand. The potentials have no explicit long-range electrostatics. PET-MAD's energies favour large dipoles more than r²SCAN's do, so it probably exaggerates differences between layers. The slab's free faces can set its gap. The melt's height is fixed by an assumed volume for each oxide, which the added thickness mostly repeats.", "note": "This is one small glass. Its step scatters from glass to glass by 0.6 to 1.2 V, depending on the layer, so only the mean of many is a prediction. A state's shares are as the DFT code divides it among the atoms, and another division would give other shares.", "zero_of_the_shifts": "The blank only adds HfO₂ to HfO₂, which should shift nothing, yet its vacuum step lies 0.26 ± 0.05 V from that of the stack with no layer, for an unknown cause. So the zero of these shifts is unsure by about that much, and those from the blank were mostly more negative than the measured ones.", "threshold_shift_of_all_cells_V": {"mean": 0.03, "standard_error": 0.074, "cells": 123, "mean_from_the_stack_with_no_layer": 0.295}, "r2SCAN": {"vacuum_step_hafnia_less_silica_eV": -2.343, "slab_gap_eV": 2.787, "highest_filled_state_shares": {"Si": 0.01, "O": 0.96, "Hf": 0.01, "Sn": 0.02, "Ge": 0.0}, "lowest_empty_state_shares": {"Si": 0.02, "O": 0.57, "Hf": 0.04, "Sn": 0.31, "Ge": 0.07}, "threshold_shift_V": 0.511, "largest_force_left_eV_per_angstrom": 0.057, "dopants": {"Ge": {"effective_coordination_number": 3.95, "oxygen_bond_angstrom": 1.767, "share_of_its_oxygens_on_Si": 0.0, "share_of_its_oxygens_on_Hf": 0.5}, "Sn": {"effective_coordination_number": 4.96, "oxygen_bond_angstrom": 2.019, "share_of_its_oxygens_on_Si": 0.4, "share_of_its_oxygens_on_Hf": 0.48}}, "Si_O_Si_bridges": 41, "oxygens_on_one_Si": 14, "O_O_bonds": 0}, "structure_from_the_learned_potentials": {"cell_angstrom": [10.5, 10.5, 30.0], "elements": "Si O O O O Si O Si O O O O O O O O Si O O O O Si Si O Si Si Si Si O O O O O O O O O Si O O O Si Si O O O Si O Si Si Si Si O O Si O O O O O O O Si Si O O Si Si O Si O O Hf O O O Hf O O Hf O Hf Hf Hf O O O Hf Hf Hf O O O O O O O O O O O Hf O Hf Hf O O O Hf Hf O Hf O Hf O O O O O Hf Hf O O O O O Hf O O O O Hf Hf O Hf O O O O O O O Hf Hf O O O O O O Sn O Sn O Ge O O O O Ge O O O O Sn Sn Sn Sn", "tags": "111110011001101000000000011101110111111111001001100110110110101100000001212111111121211212121212122122221121111111212222212221112212211122221222111111111111111111111111", "positions_angstrom": [[8.557, 1.264, 13.661], [5.998, 3.65, 11.334], [3.633, 1.348, 18.645], [2.108, 8.239, 10.612], [3.968, 10.327, 10.709], [8.188, 0.898, 7.141], [1.486, 5.811, 5.492], [2.556, 9.684, 11.211], [10.29, 6.892, 11.335], [5.612, 6.841, 7.489], [10.018, 4.666, 8.752], [8.371, 3.339, 10.279], [10.387, 3.811, 15.379], [2.063, 1.444, 8.113], [8.659, 9.212, 10.816], [3.98, 1.221, 6.164], [5.26, 0.381, 6.735], [0.76, 6.857, 7.808], [5.217, 0.581, 8.335], [10.128, 4.132, 6.245], [8.543, 2.496, 7.468], [6.962, 6.324, 8.288], [1.515, 7.2, 6.402], [6.756, 0.891, 6.329], [4.861, 9.972, 9.443], [1.437, 6.892, 11.175], [9.683, 2.527, 10.842], [4.543, 0.626, 17.447], [9.312, 0.175, 6.167], [9.126, 1.88, 12.25], [8.104, 5.368, 11.832], [2.05, 6.6, 12.598], [3.102, 7.544, 6.615], [9.907, 9.959, 17.396], [6.059, 7.116, 16.338], [0.487, 3.433, 11.279], [6.252, 9.426, 10.048], [0.636, 4.911, 14.485], [1.517, 0.154, 10.431], [10.211, 1.597, 9.6], [6.674, 5.45, 9.629], [4.681, 3.724, 12.277], [1.259, 4.335, 6.206], [4.125, 8.691, 8.75], [1.662, 5.754, 10.032], [7.865, 5.227, 7.422], [2.407, 1.551, 6.482], [8.362, 7.686, 12.983], [9.209, 6.378, 12.407], [0.943, 5.465, 8.629], [9.067, 4.085, 7.501], [7.735, 9.174, 9.483], [4.743, 1.462, 16.125], [0.387, 9.993, 8.032], [8.811, 9.229, 12.445], [7.861, 10.342, 13.207], [1.448, 0.438, 5.786], [3.935, 9.659, 17.17], [3.245, 3.354, 11.561], [7.754, 7.709, 8.72], [9.95, 5.739, 13.717], [8.077, 10.421, 8.487], [7.284, 4.456, 10.766], [1.775, 3.09, 12.228], [0.643, 8.482, 5.849], [5.111, 9.277, 6.41], [0.287, 9.986, 6.408], [4.492, 8.036, 7.293], [2.027, 2.975, 5.748], [0.948, 0.635, 9.033], [1.867, 4.512, 7.709], [1.732, 4.169, 13.496], [8.46, 9.705, 22.969], [3.344, 4.319, 18.915], [4.579, 9.698, 24.455], [6.056, 6.141, 20.691], [10.149, 0.927, 20.363], [9.125, 2.448, 17.272], [0.842, 4.372, 18.778], [1.193, 0.06, 13.921], [9.793, 0.949, 14.69], [4.904, 7.978, 20.469], [0.625, 0.944, 24.066], [2.882, 8.225, 16.355], [7.345, 0.956, 22.686], [0.741, 6.353, 20.367], [8.737, 6.208, 20.818], [5.876, 0.951, 24.08], [7.525, 6.273, 19.089], [3.217, 6.189, 22.975], [3.625, 9.65, 20.751], [1.77, 9.691, 24.493], [6.743, 3.205, 16.953], [4.579, 6.193, 24.457], [5.77, 5.206, 18.417], [1.772, 6.189, 24.494], [6.194, 7.973, 18.91], [7.024, 6.205, 24.507], [1.774, 2.69, 24.493], [8.356, 4.377, 19.12], [4.629, 4.449, 22.492], [0.627, 7.942, 24.07], [4.625, 0.946, 22.494], [0.626, 4.442, 24.069], [2.05, 5.991, 18.911], [0.754, 2.702, 20.779], [4.582, 2.701, 24.448], [1.093, 7.555, 17.697], [7.544, 2.569, 18.811], [10.132, 8.062, 20.429], [3.586, 6.699, 17.589], [4.755, 0.863, 20.385], [5.938, 2.758, 20.054], [9.97, 4.386, 20.388], [9.872, 0.956, 22.482], [3.519, 2.619, 20.873], [9.876, 7.95, 22.486], [4.629, 7.941, 22.497], [9.829, 9.705, 24.44], [5.876, 4.451, 24.082], [8.462, 6.205, 22.975], [6.107, 9.787, 20.713], [7.347, 7.953, 22.689], [7.025, 2.703, 24.502], [7.022, 9.703, 24.499], [8.691, 9.605, 20.89], [4.868, 4.516, 20.288], [8.483, 0.839, 19.116], [2.098, 0.942, 22.678], [9.831, 6.2, 24.448], [8.742, 2.673, 20.821], [8.46, 2.706, 22.971], [3.215, 9.692, 22.976], [0.679, 9.697, 20.361], [7.454, 9.591, 19.247], [0.792, 1.435, 18.597], [9.874, 4.453, 22.486], [2.103, 7.94, 22.685], [7.347, 4.458, 22.691], [2.099, 4.441, 22.68], [10.317, 9.532, 12.85], [9.833, 2.701, 24.442], [5.878, 7.949, 24.084], [3.215, 2.693, 22.971], [4.515, 4.692, 15.701], [5.932, 0.502, 18.412], [1.716, 0.955, 15.71], [8.42, 5.71, 17.048], [1.683, 5.848, 15.309], [7.606, 2.286, 14.548], [7.748, 6.706, 15.417], [3.463, 6.382, 20.523], [8.504, 3.859, 16.018], [4.829, 2.693, 13.52], [5.026, 5.832, 16.944], [3.852, 7.558, 14.86], [8.765, 7.966, 18.873], [7.367, 4.902, 14.686], [1.183, 8.857, 15.446], [10.41, 8.486, 16.642], [1.577, 1.657, 12.851], [9.03, 8.128, 15.646], [4.644, 5.25, 12.832], [2.576, 9.668, 12.806], [0.07, 1.226, 16.677], [5.672, 2.953, 15.239], [2.143, 2.723, 19.29], [3.243, 5.921, 13.981]]}, "structure_after_r2SCAN": {"cell_angstrom": [10.5, 10.5, 30.0], "elements": "Si O O O O Si O Si O O O O O O O O Si O O O O Si Si O Si Si Si Si O O O O O O O O O Si O O O Si Si O O O Si O Si Si Si Si O O Si O O O O O O O Si Si O O Si Si O Si O O Hf O O O Hf O O Hf O Hf Hf Hf O O O Hf Hf Hf O O O O O O O O O O O Hf O Hf Hf O O O Hf Hf O Hf O Hf O O O O O Hf Hf O O O O O Hf O O O O Hf Hf O Hf O O O O O O O Hf Hf O O O O O O Sn O Sn O Ge O O O O Ge O O O O Sn Sn Sn Sn", "tags": "111110011001101000000000011101110111111111001001100110110110101100000001212111111121211212121212122122221121111111212222212221112212211122221222111111111111111111111111", "positions_angstrom": [[8.48, 1.204, 13.548], [5.94, 3.593, 11.222], [3.573, 1.268, 18.414], [2.094, 8.238, 10.6], [3.964, 10.334, 10.705], [8.188, 0.898, 7.141], [1.486, 5.811, 5.492], [2.556, 9.68, 11.189], [10.252, 6.866, 11.277], [5.612, 6.841, 7.489], [10.018, 4.666, 8.752], [8.317, 3.309, 10.194], [10.334, 3.777, 15.267], [2.063, 1.444, 8.113], [8.66, 9.176, 10.78], [3.98, 1.221, 6.164], [5.26, 0.381, 6.735], [0.76, 6.857, 7.808], [5.217, 0.581, 8.335], [10.128, 4.132, 6.245], [8.543, 2.496, 7.468], [6.962, 6.324, 8.288], [1.515, 7.2, 6.402], [6.756, 0.891, 6.329], [4.861, 9.972, 9.443], [1.404, 6.895, 11.145], [9.626, 2.513, 10.776], [4.472, 0.546, 17.213], [9.312, 0.175, 6.167], [9.049, 1.814, 12.146], [8.079, 5.288, 11.786], [1.974, 6.61, 12.588], [3.102, 7.544, 6.615], [9.779, 9.899, 17.248], [6.04, 7.046, 16.136], [0.385, 3.457, 11.26], [6.25, 9.425, 10.052], [0.596, 4.905, 14.427], [1.506, 0.153, 10.434], [10.207, 1.596, 9.564], [6.638, 5.458, 9.618], [4.605, 3.693, 12.13], [1.259, 4.335, 6.206], [4.125, 8.691, 8.75], [1.669, 5.743, 10.032], [7.865, 5.227, 7.422], [2.407, 1.551, 6.482], [8.29, 7.614, 12.911], [9.171, 6.325, 12.324], [0.943, 5.465, 8.629], [9.067, 4.085, 7.501], [7.723, 9.172, 9.462], [4.703, 1.388, 15.901], [0.387, 9.993, 8.032], [8.762, 9.169, 12.398], [7.793, 10.272, 13.136], [1.448, 0.438, 5.786], [3.851, 9.587, 16.946], [3.152, 3.325, 11.451], [7.754, 7.709, 8.72], [9.891, 5.729, 13.672], [8.077, 10.421, 8.487], [7.236, 4.413, 10.701], [1.698, 3.086, 12.156], [0.643, 8.482, 5.849], [5.111, 9.277, 6.41], [0.287, 9.986, 6.408], [4.492, 8.036, 7.293], [2.027, 2.975, 5.748], [0.948, 0.635, 9.033], [1.867, 4.512, 7.709], [1.698, 4.168, 13.432], [8.417, 9.602, 22.725], [3.278, 4.222, 18.688], [4.536, 9.596, 24.211], [6.012, 6.057, 20.467], [10.097, 0.814, 20.138], [9.06, 2.393, 17.114], [0.78, 4.266, 18.543], [1.14, 0.038, 13.828], [9.715, 0.915, 14.581], [4.864, 7.886, 20.223], [0.583, 0.841, 23.822], [2.782, 8.147, 16.188], [7.302, 0.854, 22.442], [0.695, 6.222, 20.172], [8.692, 6.132, 20.578], [5.834, 0.848, 23.836], [7.482, 6.192, 18.846], [3.174, 6.086, 22.731], [3.578, 9.552, 20.508], [1.728, 9.588, 24.25], [6.674, 3.153, 16.78], [4.537, 6.09, 24.213], [5.701, 5.143, 18.198], [1.729, 6.086, 24.25], [6.15, 7.884, 18.676], [6.982, 6.102, 24.264], [1.732, 2.587, 24.249], [8.298, 4.303, 18.909], [4.587, 4.346, 22.248], [0.585, 7.839, 23.826], [4.583, 0.844, 22.25], [0.584, 4.339, 23.825], [1.983, 5.889, 18.697], [0.696, 2.611, 20.56], [4.54, 2.598, 24.205], [0.99, 7.497, 17.592], [7.486, 2.493, 18.628], [10.098, 7.956, 20.18], [3.537, 6.658, 17.441], [4.703, 0.76, 20.141], [5.865, 2.671, 19.838], [9.922, 4.299, 20.154], [9.83, 0.853, 22.238], [3.452, 2.502, 20.64], [9.834, 7.847, 22.243], [4.587, 7.838, 22.253], [9.787, 9.602, 24.196], [5.833, 4.348, 23.838], [8.42, 6.102, 22.731], [6.067, 9.693, 20.47], [7.305, 7.85, 22.445], [6.983, 2.6, 24.258], [6.979, 9.6, 24.255], [8.648, 9.486, 20.641], [4.816, 4.441, 20.053], [8.406, 0.761, 18.921], [2.056, 0.839, 22.434], [9.788, 6.097, 24.204], [8.684, 2.584, 20.585], [8.418, 2.603, 22.727], [3.173, 9.59, 22.732], [0.636, 9.597, 20.148], [7.41, 9.504, 18.991], [0.749, 1.323, 18.415], [9.831, 4.35, 22.242], [2.06, 7.837, 22.441], [7.304, 4.355, 22.447], [2.056, 4.338, 22.436], [10.265, 9.458, 12.816], [9.79, 2.598, 24.198], [5.836, 7.846, 23.84], [3.172, 2.59, 22.727], [4.419, 4.655, 15.523], [5.855, 0.396, 18.178], [1.653, 0.938, 15.61], [8.387, 5.64, 16.829], [1.642, 5.833, 15.261], [7.526, 2.229, 14.412], [7.71, 6.634, 15.187], [3.418, 6.27, 20.305], [8.436, 3.79, 15.842], [4.74, 2.671, 13.378], [4.964, 5.81, 16.745], [3.815, 7.492, 14.742], [8.731, 7.87, 18.619], [7.265, 4.819, 14.523], [1.081, 8.83, 15.346], [10.307, 8.414, 16.53], [1.475, 1.661, 12.782], [8.951, 8.073, 15.506], [4.58, 5.224, 12.666], [2.57, 9.666, 12.786], [-0.024, 1.148, 16.532], [5.611, 2.923, 15.074], [2.09, 2.63, 19.074], [3.213, 5.846, 13.883]]}, "run_times": ["melt and quench of 2 cells with the learned potential PET-MAD, 64 runs (168 atoms): 3,478 to 8,667 s each on 4 vCPUs (AMD EPYC).", "r²SCAN relaxation, 128 runs (168 atoms): 98 to 833 s each on 16 vCPUs (AMD EPYC, Intel Xeon).", "HSE06 single point, 4 runs (168 atoms): 520 to 907 s each on 16 vCPUs (AMD EPYC, Intel Xeon)."]}